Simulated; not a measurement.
{"title": "Selective deposition: a molecule's loss from a full layer of Si(nPr)(OMe)₃ [trimethoxy(propyl)silane] on wurtzite CoO(0001) with 5.7 bridging OH per nm² (a model of cobalt's native oxide), by H₂ [hydrogen]", "notation": "A star marks what is bound to the surface. Where an atom or a bond is called the face's, it may be the layer's.", "scope": "Only a few sorts of loss were searched, and “the by-product” is whatever leaves the layer. No other isomer of what leaves was searched.", "series": [{"series": "Selective deposition: a molecule's loss from a layer of Si(nPr)(OMe)₃ [trimethoxy(propyl)silane] on each surface, by H₂ [hydrogen]", "what_changes": "the surface"}, {"series": "Selective deposition: a molecule's loss from a layer of each inhibitor on wurtzite CoO(0001) with 5.7 bridging OH per nm² (a model of cobalt's native oxide), by H₂ [hydrogen]", "what_changes": "the inhibitor"}, {"series": "Selective deposition: a molecule's loss from a layer of Si(nPr)(OMe)₃ [trimethoxy(propyl)silane] on wurtzite CoO(0001) with 5.7 bridging OH per nm² (a model of cobalt's native oxide), by each co-reactant", "what_changes": "the co-reactant"}], "method": {"slab": "The slab was cut from the bulk crystal, with 3 bilayers, an OH across each pair of top Co, and H on half of its back's O, so that every Co is Co(II) with four bonds. The whole slab was relaxed, and its lowest bilayer then held. An anneal with a learned potential moved half of the OH to other pairs, which r²SCAN+rVV10 found lower. Its moments are opposed, in the lowest collinear order that a search found, and its lattice is kept hexagonal. It carries a layer of SiC₅H₁₃O₂ from Si(nPr)(OMe)₃, held by Si–O and O–Co bonds, in place of some of the face's H (Si(nPr)(OMe)₃ + H* → SiC₅H₁₃O₂* + CH₄O), with 4 in the cell, or 2.8 per nm². Learned potentials proposed that packing, and it's full by our own criterion. For each sort of loss up to three molecules were tried, from the half that the potential finds better held (or the nearest pairs, for a disulfide), and the easiest is given. A weaker one may go sooner, and the last ones later. For this record DFT relaxed all but the 40 held atoms of the slab's 200 (Co₄₈Si₄C₂₀H₆₄O₆₄), in a periodic cell of 12.74 by 12.74 Å at 120° (1.40 nm²) that is 30 Å high.", "dft": "Plane-wave PAW DFT in our DFT code, with a cutoff of 540 eV (around which the plane waves fade out), the Γ point alone, Gaussian smearing of 0.01 eV and a dipole correction. Each gas is one molecule in a box, at the same cutoff. Structures were converged on r²SCAN+rVV10's own forces, to 0.03 eV/Å unless a doubt says otherwise, by our optimiser, in which a learned potential only chooses the next point. Each energy is then a single point with a search for lower electronic states, magnetic ones included. That search keeps the slab's magnetic order. The values in HSE06-D3(BJ), optB88-vdW and rev-vdW-DF2 are such single points on r²SCAN+rVV10's structures, and not those methods' own minima or saddles. ωB97M-V was run only where r²SCAN+rVV10 gives the slab a gap of over 1.2 eV in all the states concerned.", "search_for_poses": "The bound state is the lowest unreacted one that the searches for reactions met, so only places near the reacting sites were tried.", "search_for_reactions": "The sorts of reaction were chosen by rule, from the molecule's groups and the face's sites. Each was searched with the potential PET-MAD (PET-MAD-S 1.6, learned from r²SCAN without spin), with D3(BJ) added, from many docked starts at a few sites of each kind, by climbing from half-made bonds and by driving them. DFT followed the likeliest paths of the likeliest sorts, going by their tops and by how firmly their products are held. A product is its own path's, and a lower one may lie at another site. A saddle has a negative curvature in DFT, and was followed down on both sides. No barrier was searched for between the gas, the bound state and a path's own start. A lower path, or another reaction altogether, may exist.", "warnings": "The optimiser's points go through the program's interface for dynamics, which can warn of a trajectory's energy whenever the search jumps to an unrelated structure. A real change of electronic state at a given structure shows against its single point, and is then listed as a doubt.", "states": "All of these are r²SCAN+rVV10's, unless a key names another method. An atom's number is its place in the cell, and a bonded neighbour is any atom within about 1.3 times the sum of the covalent radii, which at a saddle can be a mere contact. Energies count from the surface before the step, with any arriving gas far away. An imaginary wavenumber is from DFT's curvature along a direction that the optimiser's model gave, so its size is a lower limit. Atoms' moments are Hirshfeld's. A slab's gap and edges are those of the whole thin slab at its k-points, surface states and underside included, so they aren't the material's own. Where a molecule has no bound empty level, its LUMO is a state of its box. The dipole is the whole cell's, and is positive where its positive end is on top. Lists of vibrations hold the other atoms still, and so can give a smaller imaginary one. Positions are those of the molecule and the atoms that hold it, with the vacuum along +z."}, "known_errors": ["This method's transition states missed our check against measurements: r²SCAN+rVV10 put 18 of 19, mostly of small molecules on silicon and metals, lower against the gas than experiments do, and was off by 0.38 eV on average (76% of their mean size, or 3.7 decades in a rate at 250 °C), and rev-vdW-DF2 by 0.30 eV (59%). A second check judged r²SCAN+rVV10's mean errors by pass marks that we fixed beforehand. Its measurements are mostly of small molecules, and its desorptions mostly of weakly bound ones, near 200 K. The 55 free-energy barriers to desorption from metals were 22% off, mostly too high, which passes, but is no better than guessing one value for all (rev-vdW-DF2 was 30% off, mostly too low, and misses). Without Au and Ag r²SCAN+rVV10's error is 32%, which would miss. The 31 on bare oxides and graphite were 18% off, which passes (rev-vdW-DF2 was 29% off, and misses). The 20 prefactors of desorption were 1.5 decades off, mostly too high, which only just passes, but is no better than guessing one value for all. The 16 free-energy barriers to a first reaction on metals were 26% off, mostly too low, which misses (rev-vdW-DF2 was 26% off, mostly too low, and misses). The 14 free-energy barriers to a layer's decomposition on metals were 51% off, mostly too high, which misses, and is no better than guessing one value for all (rev-vdW-DF2 was 50% off, and misses). The worst was four times too high, in a perfect layer that left its fragments no free site, and 3 more layers gave no value. The 10 chances that a precursor reacts at a collision were 4.2 decades off, too high in 8, which misses, and is no better than guessing one value for all (rev-vdW-DF2 was 4.0 decades off, too high in 8, and misses). About half of those references are our estimates from the dose that saturates a face, whereas the calculation is for its best site. The 12 chances that H₂ or CH₄ reacts at a collision with a metal were 1.6 decades off, too high in 12, which passes (rev-vdW-DF2 was 1.0 decades off, too high in 10, and passes). The 43 full layers' densities were 27% off, which misses. On metals the outcome was right for 42 of 43 molecules that react on heating, and 18 of 27 that leave whole, which misses. Another 5 of its slowest cases hadn't ended. No rate was checked for a precursor of Mo, Ru or Hf, on a native oxide, or for any precursor on a layer.", "Four cases with cobalt's spin, three of them on its oxide, were repeated in VASP as r²SCAN+rVV10 single points. Of their 14 energies, 12 agree within 0.03 eV (by 1% of their mean size, on average). The other two are 0.4 and 1.1 eV higher in VASP (32% and 24%), which kept another spin in the first, and probably another electronic state in the second. Two repeats on the metal didn't finish.", "Outside the rates, energies are electronic ones, extrapolated to no smearing, with no zero-point, thermal or entropy terms and no spin–orbit coupling. They hold for this slab and coverage, and the slab's size wasn't varied for this case.", "The layer is one small, perfect patch, and its neighbours' rearranging adds noise to every energy. A molecule beside a gap, a step or an earlier loss may go much sooner. One that has made further bonds to the face or to its neighbours, which this layer leaves out, may go much later.", "These are calculated steps on ideal slabs, and no forecast of whether or where a film grows, even where the methods agree. A rule that we built on such steps called 22 of 50 published cases of selective deposition rightly (44%), where always saying “no selectivity” gets 25.", "On the cobalt oxide, rev-vdW-DF2 and optB88-vdW nearly close the slab's gap (to 0.1 and 0.2 eV, against 0.9 in r²SCAN+rVV10 and 2.6 in HSE06-D3(BJ)), so their values there deserve less trust. For two layers' loss by heat they put the products 0.4 to 1.1 eV (18 to 36%) below r²SCAN+rVV10's, where HSE06-D3(BJ) put them 0.3 eV above."], "doubts": ["A real native oxide is disordered, has the metal beneath it, and is closer to Co(OH)₂ and rock-salt CoO, whose Co has six bonds. Wurtzite stands in for those because a rock-salt slab had several orbital states within about 0.1 eV, between which repeated runs differed. No Hubbard U is applied to Co."], "reactions": [{"sort": "the group's replacement by the co-reactant", "equation": "C₅H₁₃O₃Si* + H₂ → C₅H₁₄O₃Si + H*", "reacting_bonds": {"where_the_path's_search_began": "at a Co atom bonded to four O, for the second molecule that was tried", "bonds_to_form": ["H202–O110", "H201–Co85"], "bonds_to_break": ["H201–H202"], "bonds_free_to_break_or_stay": ["O155–Co84", "O110–Co85", "O110–Co88"]}, "outcome": "One saddle was found on the path. The product has a lower form, which a learned potential found and DFT relaxed, and the way to it wasn't calculated.", "doubts": ["Some of these results are doubtful; see the notes after them."], "reference": "Its energies count from another form of the surface, 0.14 eV below the prepared one in r²SCAN+rVV10.", "values": [{"quantity": "energy of the highest saddle, from the reactants apart", "eV": {"r²SCAN+rVV10": 0.76, "HSE06-D3(BJ)": 0.79, "optB88-vdW": 0.77, "rev-vdW-DF2": 0.71}, "agreement": "The slab's 4 methods with dispersion agree on the sign, and span 0.08 eV, or 11% of r²SCAN+rVV10's value."}, {"quantity": "largest rise to a saddle on the path itself", "definition": "The energy of the saddle less that of the path's start. That minimum lies above the reactants apart, so the rise from the gas is larger.", "eV": {"r²SCAN+rVV10": 0.68, "HSE06-D3(BJ)": 0.7, "optB88-vdW": 0.65, "rev-vdW-DF2": 0.56}, "agreement": "The slab's 4 methods with dispersion span 0.14 eV, or 21% of r²SCAN+rVV10's value."}, {"quantity": "reaction energy with all the products on the surface, from the reactants apart", "eV": {"r²SCAN+rVV10": 0.75, "HSE06-D3(BJ)": 0.78, "optB88-vdW": 0.74, "rev-vdW-DF2": 0.68}, "agreement": "The slab's 4 methods with dispersion agree on the sign, and span 0.10 eV, or 13% of r²SCAN+rVV10's value."}, {"quantity": "reaction energy with the by-product in the gas, from the reactants apart", "eV": {"r²SCAN+rVV10": 2.38, "HSE06-D3(BJ)": 2.4, "optB88-vdW": 2.22, "rev-vdW-DF2": 1.71}, "agreement": "The slab's 4 methods with dispersion agree on the sign, and span 0.69 eV, or 29% of r²SCAN+rVV10's value."}, {"quantity": "the same, with the product in its settled form", "eV": {"r²SCAN+rVV10": 2.15, "HSE06-D3(BJ)": 2.11, "optB88-vdW": 2.08, "rev-vdW-DF2": 1.55}, "agreement": "The slab's 4 methods with dispersion agree on the sign, and span 0.60 eV, or 28% of r²SCAN+rVV10's value."}, {"quantity": "desorption energy of the by-product, which includes the surface's relaxation afterwards, with no barrier searched for", "eV": {"r²SCAN+rVV10": 1.63, "HSE06-D3(BJ)": 1.63, "optB88-vdW": 1.48, "rev-vdW-DF2": 1.02}, "agreement": "The slab's 4 methods with dispersion agree on the sign, and span 0.61 eV, or 37% of r²SCAN+rVV10's value."}], "states": [{"state": "the path's start", "is": "a minimum", "energy_eV": 0.08, "lengths_Å": {"H202–O110": 2.13, "H201–Co85": 3.47, "H201–H202": 0.75, "O155–Co84": 2.1, "O110–Co85": 2.0, "O110–Co88": 2.13}, "bonded_neighbours_Å": {"Co84": "O68 1.92, O65 1.93, O80 1.94, O155 2.10", "Co85": "O70 1.94, O65 1.97, O69 1.98, O110 2.00", "Co88": "O68 2.01, O72 2.02, O69 2.02, O110 2.13, O108 2.13", "O110": "Si138 1.60, Co85 2.00, Co88 2.13", "O155": "C154 1.43, Si138 1.68, Co84 2.10", "H201": "H202 0.75", "H202": "H201 0.75"}, "bader_charges_e": {"Co84": 1.29, "Co85": 1.29, "Co88": 1.35, "O110": -1.53, "O155": -1.41, "H201": -0.04, "H202": 0.02, "sum over the atoms from the gas": -0.02}, "moments_muB": {"cell": 0.0, "Co88": 2.6, "Co93": 2.58, "Co96": -2.56, "Co87": -2.55}, "gap_eV": {"r²SCAN+rVV10": 1.02, "HSE06-D3(BJ)": 2.73}, "dipole_e_Å": -0.03}, {"state": "the saddle", "is": "a saddle", "energy_eV": 0.76, "lengths_Å": {"H202–O110": 1.18, "H201–Co85": 1.67, "H201–H202": 1.06, "O155–Co84": 2.14, "O110–Co85": 2.77, "O110–Co88": 2.08}, "angles_deg": {"H201–H202–O110": 177, "Co85–O110–H202": 38, "Co88–O110–H202": 111, "H202–H201–Co85": 90, "O110–Co85–H201": 54}, "imaginary_wavenumber_per_cm": 393, "bonded_neighbours_Å": {"Co84": "O68 1.91, O65 1.93, O80 1.94, O155 2.14", "Co85": "H201 1.67, O70 1.93, O69 1.97, O65 1.98", "Co88": "O68 2.00, O72 2.00, O69 2.02, O110 2.08, O108 2.19", "O110": "H202 1.18, Si138 1.62, Co88 2.08", "O155": "C154 1.44, Si138 1.67, Co84 2.14", "H201": "Co85 1.67", "H202": "O110 1.18"}, "bader_charges_e": {"Co84": 1.27, "Co85": 1.17, "Co88": 1.35, "O110": -1.48, "O155": -1.41, "H201": -0.42, "H202": 0.46}, "moments_muB": {"cell": 0.0, "Co93": 2.59, "Co88": 2.58, "Co96": -2.56, "Co87": -2.56}, "gap_eV": {"r²SCAN+rVV10": 1.02, "HSE06-D3(BJ)": 2.74}, "dipole_e_Å": -0.03}, {"state": "the path's end", "is": "a minimum", "energy_eV": 0.75, "lengths_Å": {"H202–O110": 1.08, "H201–Co85": 1.65, "H201–H202": 1.2, "O155–Co84": 2.15, "O110–Co85": 2.8, "O110–Co88": 2.11}, "bonded_neighbours_Å": {"Co84": "O68 1.91, O65 1.93, O80 1.94, O155 2.15", "Co85": "H201 1.65, O70 1.93, O69 1.98, O65 1.99", "Co88": "O68 1.99, O72 1.99, O69 2.01, O110 2.11, O108 2.19", "O110": "H202 1.08, Si138 1.63, Co88 2.11", "O155": "C154 1.44, Si138 1.67, Co84 2.15", "H201": "Co85 1.65", "H202": "O110 1.08"}, "bader_charges_e": {"Co84": 1.27, "Co85": 1.15, "Co88": 1.35, "O110": -1.48, "O155": -1.41, "H201": -0.45, "H202": 0.52}, "moments_muB": {"cell": 0.0, "Co93": 2.59, "Co88": 2.58, "Co87": -2.56, "Co96": -2.55}, "gap_eV": {"r²SCAN+rVV10": 1.02, "HSE06-D3(BJ)": 2.74}, "dipole_e_Å": -0.01}, {"state": "the surface after the step", "is": "a minimum", "lengths_Å": {"H201–Co85": 1.6}, "bonded_neighbours_Å": {"Co84": "O65 1.85, O80 1.86, O68 1.89", "Co85": "H201 1.60, O70 1.98, O69 1.99, O65 2.00", "Co88": "O69 1.95, O108 1.97, O72 1.99, O68 1.99", "H201": "Co85 1.60"}, "bader_charges_e": {"Co84": 1.15, "Co85": 1.09, "Co88": 1.28, "H201": -0.45}, "moments_muB": {"cell": 0.0, "Co86": 2.59, "Co93": 2.59, "Co96": -2.57, "Co94": -2.55}, "gap_eV": {"r²SCAN+rVV10": 1.0, "HSE06-D3(BJ)": 2.64}, "band_edges_from_the_vacuum_eV": {"r²SCAN+rVV10": {"highest_filled": -3.65, "lowest_empty": -2.65}, "HSE06-D3(BJ)": {"highest_filled": -4.72, "lowest_empty": -2.08}}, "dipole_e_Å": -0.28, "other_bonds_since_the_reactants": "Co86–O107 formed"}, {"state": "the leaving gas", "is": "a molecule of SiC₅H₁₄O₃", "lengths_Å": {"H202–O110": 0.96}, "bonded_neighbours_Å": {"O110": "H202 0.96, Si138 1.64", "O155": "C154 1.42, Si138 1.63", "H202": "O110 0.96"}, "bader_charges_e": {"O110": -1.43, "O155": -1.42, "H202": 0.6}, "homo_lumo_gap_eV": {"r²SCAN+rVV10": 6.57, "HSE06-D3(BJ)": 7.06}}, {"state": "the settled product", "bonded_neighbours_Å": {"Co84": "H201 1.83, O65 1.91, O68 1.92, O80 1.96", "Co85": "H201 1.78, O69 1.96, O65 1.97, O70 1.97", "Co88": "O69 1.98, O108 1.98, O68 1.99, O72 2.02", "H201": "Co85 1.78, Co84 1.83"}, "bader_charges_e": {"Co84": 1.15, "Co85": 1.15, "Co88": 1.29, "H201": -0.49}, "moments_muB": {"cell": 0.0, "Co86": 2.59, "Co93": 2.59, "Co96": -2.56, "Co87": -2.55}, "gap_eV": {"r²SCAN+rVV10": 0.95, "HSE06-D3(BJ)": 2.74}, "dipole_e_Å": -0.28}], "vibrations_at_its_top": {"method": "r²SCAN+rVV10, harmonic, with imaginary wavenumbers written as negative", "moving_atoms": "C5H16O3Si", "zero_point_energy_less_the_reactants_eV": 0.08, "wavenumbers_per_cm": [3573, 3141, 3102, 3098, 3093, 3087, 3086, 3058, 3037, 3016, 3013, 3001, 3000, 2989, 1594, 1504, 1499, 1492, 1490, 1481, 1473, 1473, 1471, 1468, 1451, 1430, 1401, 1362, 1325, 1289, 1243, 1217, 1215, 1191, 1188, 1151, 1088, 1083, 1048, 1042, 1030, 1011, 953, 893, 857, 820, 776, 763, 707, 704, 618, 493, 480, 415, 391, 379, 329, 307, 277, 271, 253, 217, 214, 190, 187, 172, 159, 143, 133, 117, 104, 93, 80, 57, -350]}, "positions_Å": {"the saddle": "O65 -4.70 11.98 12.27; O68 -3.32 9.26 12.12; O69 -1.44 11.85 12.23; O70 -3.25 14.76 12.18; O72 -0.12 9.07 12.39; O80 -6.47 9.28 12.31; Co84 -4.83 10.15 12.86; Co85 -3.02 12.92 12.73; Co88 -1.74 10.03 13.06; O108 -2.31 8.33 14.31; O110 -2.45 11.08 14.71; Si138 -3.61 10.64 15.75; C139 -4.86 9.47 18.88; C140 -3.57 10.25 18.63; C141 -2.88 9.92 17.30; H142 -5.31 9.75 19.83; H143 -5.60 9.65 18.10; H144 -4.66 8.40 18.91; H145 -3.77 11.32 18.67; H146 -2.87 10.05 19.46; H147 -1.89 10.38 17.30; H148 -2.68 8.85 17.20; C149 -5.75 12.06 16.60; O150 -4.41 12.04 16.11; H151 -6.26 12.90 16.13; H152 -6.29 11.14 16.34; H153 -5.76 12.19 17.68; C154 -5.24 8.47 15.48; O155 -4.76 9.72 14.95; H156 -6.28 8.58 15.77; H157 -5.14 7.69 14.72; H158 -4.65 8.17 16.34; H201 -2.55 13.27 14.30; H202 -2.48 12.23 14.50", "the surface after the step": "O65 -4.73 12.07 12.19; O68 -3.40 9.36 12.02; O69 -1.48 11.83 12.34; O70 -3.28 14.65 12.36; O72 -0.07 9.05 12.35; O80 -6.53 9.23 12.29; Co84 -4.99 10.26 12.47; Co85 -3.07 12.80 13.03; Co88 -1.73 9.99 12.92; O108 -2.40 8.67 14.23; H201 -3.02 12.65 14.62"}, "notes_on_the_results": {"doubts": ["The search met a form of the surface 0.17 eV below the one that it began from, and energies count from the lower. A state that doesn't share that form may be too high by about as much."]}}, {"sort": "the group's removal with the co-reactant", "equation": "C₅H₁₃O₂Si* + H₂ → C₅H₁₄O₂Si + H*", "outcome": "The path that DFT followed, whose products are given, has its saddle 0.10 eV higher in r²SCAN+rVV10. Another proposed top converged to a lower conformer of that saddle, at the same site or an equivalent one. It wasn't followed down, and is given as an approximate top.", "doubts": ["Some of these results are doubtful; see the notes after them."], "reference": "Its energies count from another form of the surface, 0.12 eV below the prepared one in r²SCAN+rVV10.", "values": [{"quantity": "energy of the approximate top, from the reactants apart", "eV": {"r²SCAN+rVV10": 1.94, "HSE06-D3(BJ)": 1.77, "optB88-vdW": 1.98, "rev-vdW-DF2": 1.89}, "agreement": "The slab's 4 methods with dispersion agree on the sign, and span 0.21 eV, or 11% of r²SCAN+rVV10's value."}, {"quantity": "reaction energy with all the products on the surface, from the reactants apart", "eV": {"r²SCAN+rVV10": 1.64, "HSE06-D3(BJ)": 1.46, "optB88-vdW": 1.51, "rev-vdW-DF2": 1.44}, "agreement": "The slab's 4 methods with dispersion agree on the sign, and span 0.20 eV, or 12% of r²SCAN+rVV10's value."}, {"quantity": "reaction energy with the by-product in the gas, from the reactants apart", "eV": {"r²SCAN+rVV10": 2.62, "HSE06-D3(BJ)": 2.43, "optB88-vdW": 2.73, "rev-vdW-DF2": 2.29}, "agreement": "The slab's 4 methods with dispersion agree on the sign, and span 0.44 eV, or 17% of r²SCAN+rVV10's value."}, {"quantity": "desorption energy of the by-product, which includes the surface's relaxation afterwards, with no barrier searched for", "eV": {"r²SCAN+rVV10": 0.97, "HSE06-D3(BJ)": 0.97, "optB88-vdW": 1.22, "rev-vdW-DF2": 0.85}, "agreement": "The slab's 4 methods with dispersion agree on the sign, and span 0.37 eV, or 38% of r²SCAN+rVV10's value."}], "notes": ["The search met a form of the surface 0.15 eV below the one that it began from, and energies count from the lower. A state that doesn't share that form may be too high by about as much.", "Where two minima follow each other on the path, the saddle between them wasn't located. They can differ in conformation or in bonding."], "states": [{"state": "the approximate top", "lengths_Å": {"Si180–H201": 1.84, "H202–O116": 1.13, "H201–H202": 1.15, "Si180–O116": 1.68, "O197–Co92": 2.04}, "bonded_neighbours_Å": {"Co92": "O73 1.91, O76 1.93, O72 1.95, O197 2.04", "O116": "H202 1.13, Si180 1.68, Co96 1.97", "Si180": "O192 1.66, O116 1.68, O197 1.75, H202 1.82, H201 1.84, C183 1.87", "O197": "C196 1.43, Si180 1.75, Co92 2.04", "H201": "Si180 1.84", "H202": "O116 1.13, Si180 1.82"}, "bader_charges_e": {"Co92": 1.28, "O116": -1.46, "Si180": 3.17, "O197": -1.37, "H201": -0.55, "H202": 0.48}, "moments_muB": {"cell": 0.0, "Co88": 2.56, "Co86": 2.56, "Co87": -2.55, "Co85": -2.55}, "gap_eV": {"r²SCAN+rVV10": 1.0, "HSE06-D3(BJ)": 2.72}, "dipole_e_Å": -0.37}, {"state": "the path's end", "is": "a minimum", "energy_eV": 1.64, "lengths_Å": {"Si180–H201": 1.49, "H202–O116": 0.97, "H201–H202": 3.34, "Si180–O116": 3.83, "O197–Co92": 3.62}, "bonded_neighbours_Å": {"Co92": "O73 1.90, O72 1.93, O76 1.94, O116 2.06", "O116": "H202 0.97, Co96 1.99, Co92 2.06, Co93 2.17", "Si180": "H201 1.49, O192 1.64, O197 1.64, C183 1.85", "O197": "C196 1.44, Si180 1.64", "H201": "Si180 1.49", "H202": "O116 0.97"}, "bader_charges_e": {"Co92": 1.25, "O116": -1.27, "Si180": 3.1, "O197": -1.41, "H201": -0.71, "H202": 0.61}, "moments_muB": {"cell": 0.0, "Co93": 2.6, "Co96": -2.59, "Co87": -2.57, "Co88": 2.55}, "gap_eV": {"r²SCAN+rVV10": 0.97, "HSE06-D3(BJ)": 2.66}, "dipole_e_Å": -0.17, "other_bonds_since_the_reactants": "Co92–O116 and Co93–O116 formed, and Co88–O110 parted"}, {"state": "the surface after the step", "is": "a minimum", "lengths_Å": {"H202–O116": 0.96}, "bonded_neighbours_Å": {"Co92": "O73 1.91, O72 1.92, O76 1.95, O116 2.03", "O116": "H202 0.96, Co96 2.03, Co92 2.03", "H202": "O116 0.96"}, "bader_charges_e": {"Co92": 1.25, "O116": -1.25, "H202": 0.58}, "moments_muB": {"cell": 0.0, "Co96": -2.6, "Co93": 2.59, "Co87": -2.56, "Co94": -2.55}, "gap_eV": {"r²SCAN+rVV10": 0.96, "HSE06-D3(BJ)": 2.65}, "band_edges_from_the_vacuum_eV": {"r²SCAN+rVV10": {"highest_filled": -3.54, "lowest_empty": -2.58}, "HSE06-D3(BJ)": {"highest_filled": -4.64, "lowest_empty": -1.99}}, "dipole_e_Å": -0.22, "other_bonds_since_the_reactants": "Co92–O116 formed, and Co88–O110 parted"}], "notes_on_the_results": {"doubts": ["Its saddle is DFT's version of a proposed path's top, and wasn't joined to the reactants and the product, so a higher one may lie on the way."]}}], "notes_on_the_results": {"doubts": ["No bound state of the whole molecule was found."]}, "run_times": ["r²SCAN+rVV10 relaxation in our DFT code, with the learned potential PET-MAD, given Zn for Co, choosing the steps, 17 runs (179 to 202 atoms): 360 to 1,828 s each on 16 vCPUs (AMD EPYC, Intel Xeon).", "r²SCAN+rVV10 single point in our DFT code, with a search for lower electronic states, 30 runs (179 to 202 atoms): 269 to 1,575 s each on 16 vCPUs (AMD EPYC, Intel Xeon).", "r²SCAN+rVV10 relaxation of a molecule in our DFT code, with the learned potential PET-MAD choosing the steps, 4 runs (2 to 23 atoms): 13 to 106 s each on 8 vCPUs (AMD EPYC, Intel Xeon).", "r²SCAN+rVV10 single point of a molecule in our DFT code, with a search for lower electronic states, 4 runs (2 to 23 atoms): 18 to 70 s each on 8 vCPUs (AMD EPYC, Intel Xeon).", "search for the step's paths with the learned potential PET-MAD and D3(BJ), 2 runs (202 atoms): 5,740 to 7,162 s each on 32 vCPUs (AMD EPYC, Intel Xeon).", "r²SCAN+rVV10 search for saddles and their ends in our DFT code, with the learned potential PET-MAD, given Zn for Co, choosing the steps, 3 runs (202 atoms): 9,692 to 29,414 s each on 16 vCPUs (AMD EPYC, Intel Xeon).", "anneals by molecular dynamics, and relaxations with a learned potential, and not DFT, 3 runs (179 to 180 atoms): 48 to 80 s each on one shared H100.", "rev-vdW-DF2 single point in our DFT code, with a search for lower electronic states, 6 runs (179 to 202 atoms): 160 to 652 s each on 16 vCPUs (AMD EPYC, Intel Xeon).", "optB88-vdW single point in our DFT code, with a search for lower electronic states, 6 runs (179 to 202 atoms): 208 to 794 s each on 16 vCPUs (AMD EPYC, Intel Xeon).", "HSE06-D3(BJ) single point in our DFT code, with a search for lower electronic states, 6 runs (179 to 202 atoms): 1,839 to 4,197 s each on 16 vCPUs (AMD EPYC, Intel Xeon).", "rev-vdW-DF2 single point of a molecule in our DFT code, with a search for lower electronic states, 4 runs (2 to 23 atoms): 10 to 307 s each on 8 vCPUs (AMD EPYC, Intel Xeon).", "optB88-vdW single point of a molecule in our DFT code, with a search for lower electronic states, 4 runs (2 to 23 atoms): 10 to 300 s each on 8 vCPUs (AMD EPYC, Intel Xeon).", "HSE06-D3(BJ) single point of a molecule in our DFT code, with a search for lower electronic states (2 atoms): 9 s on 8 vCPUs (AMD EPYC).", "HSE06-D3(BJ) single point of a molecule in our DFT code, with a search for lower electronic states, 3 runs (22 to 23 atoms): 28 to 52 s each on 16 vCPUs (AMD EPYC, Intel Xeon).", "rev-vdW-DF2 single points on 4 structures in our DFT code, with a search for lower electronic states, 2 runs (202 atoms): 1,764 to 2,254 s each on 16 vCPUs (Intel Xeon).", "optB88-vdW single points on 4 structures in our DFT code, with a search for lower electronic states, 2 runs (202 atoms): 1,254 to 1,637 s each on 16 vCPUs (AMD EPYC, Intel Xeon).", "HSE06-D3(BJ) single points on 4 structures in our DFT code, with a search for lower electronic states, 2 runs (202 atoms): 9,968 to 10,176 s each on 16 vCPUs (AMD EPYC).", "rev-vdW-DF2 single points on 5 structures in our DFT code, with a search for lower electronic states (202 atoms): 969 s on 16 vCPUs (AMD EPYC).", "optB88-vdW single points on 5 structures in our DFT code, with a search for lower electronic states (202 atoms): 1,054 s on 16 vCPUs (AMD EPYC).", "HSE06-D3(BJ) single points on 5 structures in our DFT code, with a search for lower electronic states (202 atoms): 9,281 s on 16 vCPUs (AMD EPYC).", "r²SCAN+rVV10 force constants by finite differences in our DFT code, 15 runs (179 to 202 atoms): 723 to 10,518 s each on 16 vCPUs (AMD EPYC, Intel Xeon).", "r²SCAN+rVV10 force constants by finite differences in our DFT code, 2 runs (2 to 23 atoms): 25 to 942 s each on 8 vCPUs (AMD EPYC)."]}